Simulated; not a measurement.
{"formula": "TaCr2", "space_group": "P6_3/mmc", "property": "orbital make-up of the electronic states", "method": {"name": "r²SCAN, with Löwdin's projections of the states", "program": "our DFT code", "known_error": "In our tests on 61 crystals, our DFT code and VASP agreed within 0.05 eV on a centre and 1 point on a share nine times in ten, but another choice of orbitals often changes a share by 10 to 60% of itself, and typically moves a centre by 0.1 eV, or by 0.3 for an early metal's d and 0.7 for a metal's p."}, "notes": ["Our DFT code projects the states on free atoms' orbitals, made orthogonal by Löwdin's method, and our own script averages over energy, so counts and shares are approximate.", "A shell's centre is the mean energy of the middle 80% of its filled states, over all its element's atoms, and its marks are the means around their 10% and 90% points. Its count includes its share of the bonds, so a formally empty shell has one too.", "Energies are from the Fermi level, and states are counted down to −17 eV. A shell may have gaps between its marks, so its centre is a mean and needn't be a level. Weight in a distant band can pull a mark far out, and the centre too.", "Densities of states are of both spins, and are converged to about 5%, except beside narrow peaks and in dips. Those at the Fermi level are averaged over about 0.1 eV, so beside a steep edge they take in its tail.", "The rest of the states lies in shells that aren't named, such as most elements' outer s, or in no orbital, as between the atoms. Most metals' empty p shells aren't projected on, so their neighbours' counts and shares take in part of that weight.", "These states are calculated without spin–orbit coupling, which would split Ta 5d.", "The remaining notes are on the crystal's structure and ground state.", "A real form can lie above another if it is made at high pressure or temperature. DFT can also misrank two forms, as r²SCAN puts rutile above anatase, and hcp Co above bcc.", "r²SCAN puts the magnetic metals Cr, Fe and Co too low in energy beside many of their compounds, so one that has been made can seem unstable, most of all where that element is among its competing phases."], "caution": "The crystal's structure or ground state is in some doubt; see the notes after the results.", "values": {"filled_shells": {"Ta 5d": {"electrons_per_atom": 3.9, "centre_eV": -2.47, "lower_mark_eV": -4.4, "upper_mark_eV": -1.0}, "Cr 3d": {"electrons_per_atom": 5.2, "centre_eV": -2.13, "lower_mark_eV": -4.0, "upper_mark_eV": -0.7}}, "states_at_the_fermi_level_per_eV_per_atom": 0.76, "mean_states_per_eV_per_atom_in_ranges_from_the_fermi_level": {"−1.5 to 0 eV": 0.87, "−0.3 to 0 eV": 0.64, "0 to 0.3 eV": 1.02, "0 to 1.5 eV": 1.25}, "shares_at_the_fermi_level_percent": {"Cr 3d": 72, "Ta 5d": 20, "the rest": 7}, "states_at_the_fermi_level_per_eV_per_atom_of_its_element": {"Ta 5d": 0.47, "Cr 3d": 0.83}}, "structure": {"cell": {"a": 4.869, "c": 7.995}, "sites": [["Ta", "4f", "1/3", "2/3", 0.06], ["Cr", "2a", 0, 0, 0], ["Cr", "6h", 0.8302, 0.6604, 0.25]], "relaxed_in": "r²SCAN", "starting_structure": "a measured one from the Crystallography Open Database"}, "ground_state": {"method": "r²SCAN", "program": "our DFT code", "energy_above_hull_meV_per_atom": 72, "magnetic_order": "none"}, "notes_on_the_results": {"notes": ["Within 1.5 eV of the Fermi level the density of states, per eV and atom and averaged over about 0.1 eV, is highest (1.79) at +1.45 eV. Within 1.5 eV of the Fermi level it is lowest (0.55) at −0.75 eV.", "The remaining notes are on the crystal's structure and ground state.", "Another structure of this formula, one from the Materials Project in space group Fd-3m, lies 12 meV per atom below the crystal."]}, "run_times": {"this_property": ["Our DFT code, r²SCAN single point with density of states (12 atoms, 405 k-points, 2,304-point k-mesh for the density of states): 11 s on 16 vCPUs (AMD EPYC)."]}}